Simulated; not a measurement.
{"formula": "ReB4", "space_group": "P6_3/mmc", "property": "relaxed structure and ground state", "method": {"name": "r²SCAN", "program": "dft", "spin_orbit_shift_from": {"band gap": "r²SCAN+SOC", "formation energy": "r²SCAN+SOC"}, "in_general": "The crystal is relaxed with density functional theory in a plane-wave PAW code, using r²SCAN, a meta-GGA functional, with spin. DFT starts from a learned potential's guess (PET-MAD or PET-OMat) where that lies near the starting structure, and from the starting structure too where the guess goes far. A few collinear magnetic orders are tried wherever a moment survives, and the relaxation keeps the starting symmetry unless such an order lowers it. All this is at 0 K, for perfectly ordered crystals, without zero-point energy, spin–orbit coupling, a Hubbard U or long-range dispersion forces."}, "values": {"volume_Å3_per_atom": 8.01, "density_g_per_cm3": 9.51, "formation_energy_eV_per_atom": -0.202, "cohesive_energy_eV_per_atom": 6.66, "band_gap_eV": 0.0, "formation_energy_with_spin_orbit_eV_per_atom": -0.184, "band_gap_with_spin_orbit_eV": 0.0, "magnetic_order": "none"}, "structure": {"cell": {"a": 2.929, "c": 10.779}, "sites": [["Re", "2c", "1/3", "2/3", 0.25], ["B", "4f", "1/3", "2/3", 0.0418], ["B", "4f", "1/3", "2/3", 0.6155]], "relaxed_in": "r²SCAN", "starting_structure": "a guess, made by putting its elements into the structure of WB4 from the Open Quantum Materials Database", "before_relaxation": {"space_group": "P6_3/mmc", "cell": {"a": 2.951, "c": 10.999}, "sites": [["Re", "2c", "1/3", "2/3", 0.25], ["B", "4f", "1/3", "2/3", 0.0454], ["B", "4f", "1/3", "2/3", 0.6109]]}}, "notes_on_the_results": {"notes": ["Relaxed ReB₄: space group P6_3/mmc, 10 atoms in the primitive cell, 8.01 Å³ per atom, 9.51 g/cm³", "Neighbours: Re has 8 B (6 at 2.23 and 2 at 2.24 Å) and 6 Re at 2.93 Å. B1 has 7 B (1 at 1.70, 3 at 1.87 and 3 at 1.92 Å) and 1 Re at 2.24 Å. B2 has 4 B (1 at 1.70 and 3 at 1.87 Å) and 3 Re at 2.23 Å.", "Formation energy: −0.202 eV per atom, from hcp Re (space group P6_3/mmc) and α-rhombohedral B (space group R-3m).", "Magnetism: no moments survive from a start with parallel spins.", "Band gap (r²SCAN): none, so it is a metal. The density of states at the Fermi level, averaged over about 0.1 eV, is 0.18 per eV per atom.", "In r²SCAN it is a metal with spin–orbit coupling and without it. The coupling raises the density of states at the Fermi level by 0.01 per eV per atom, to 0.19.", "In r²SCAN the coupling raises the formation energy by 0.018 eV per atom, to −0.184."]}, "run_times": {"this_calculation": ["The learned potential PET-MAD, first guess at the structure, which DFT may not use (10 atoms): 10 s on 4 vCPUs (AMD EPYC).", "r²SCAN single point, 4 runs (10 atoms): from 7 s (192 k-points, spin-polarised) to 10 s (576 k-points, spin-polarised, light settings) on 4 vCPUs (AMD EPYC), summing to 31 s.", "r²SCAN relaxation (10 atoms, 676 k-points, 6 steps): 6 s on 4 vCPUs (AMD EPYC).", "r²SCAN relaxation (10 atoms, 1,445 k-points, 5 steps): 6 s on 16 vCPUs (AMD EPYC).", "r²SCAN single point with band energies (10 atoms, 676 k-points, bands at 216 k-points): 10 s on 4 vCPUs (AMD EPYC).", "r²SCAN single point with density of states (10 atoms, 300 k-points, 2,400-point k-mesh for the density of states): 6 s on 4 vCPUs (AMD EPYC).", "r²SCAN+SOC single point with density of states (10 atoms, 300 k-points, 2,400-point k-mesh for the density of states): 21 s on 16 vCPUs (AMD EPYC).", "Together these used 11 vCPU-minutes."]}}